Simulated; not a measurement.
{"formula": "CaMn5Br12", "space_group": "C2/m", "property": "band gap", "method": {"name": "HSE06, without phonons or spin–orbit coupling", "program": "dft"}, "notes": ["Whether the gap is direct is left open, since the calculated cell is nearly 3 copies of a smaller one, whose bands it folds together.", "Excitations within a partly filled d shell can absorb light far below this gap.", "The remaining notes are on the crystal's structure and ground state.", "r²SCAN+U+rVV10 can choose the wrong magnetic order, or give one to a crystal that really has none."], "caution": "The crystal's structure or ground state is in some doubt; see the notes after the results.", "values": {"band_gap_eV": 4.24, "gap_type": null, "least_direct_gap_eV": null, "sizes_of_the_largest_moments_within_atomic_spheres_μB": {"Mn": 4.58}}, "structure": {"cell": {"a": 6.78, "b": 11.744, "c": 12.749, "beta": 79.8}, "sites": [["Ca", "2a", 0, 0, 0], ["Mn", "2d", 0, 0.5, 0.5], ["Mn", "4g", 0, 0.3333, 0], ["Mn", "4h", 0, 0.1666, 0.5], ["Br", "4i", 0.2058, 0, 0.3807], ["Br", "4i", 0.3938, 0, 0.8754], ["Br", "8j", 0.2066, 0.3336, 0.381], ["Br", "8j", 0.1346, 0.1762, 0.1246]], "relaxed_in": "r²SCAN+U+rVV10 (U = 1.7 eV on Mn)", "starting_structure": "a guess, made by putting other elements into another crystal's structure, and relaxing or resizing it with learned potentials"}, "ground_state": {"method": "r²SCAN+U+rVV10", "program": "dft", "energy_above_hull_meV_per_atom": 7, "band_gap_eV": 3.62, "magnetic_order": "ferrimagnetic", "kind_of_order_is_decided_in_this_method": false}, "notes_on_the_results": {"notes": ["The remaining notes are on the crystal's structure and ground state.", "The magnetic order is undecided, since the lowest states are too close to rank with confidence."], "on_the_method": {"known_error": "We have no test on such salts of divalent manganese, and in our tests on ten ionic halides without moments, to which it gave 4 to 6 eV, HSE06 was 1.1 to 2.6 eV narrower than the measured band gap."}}, "run_times": {"this_property": ["HSE06 single point with band energies (18 atoms, 12 k-points, bands at 7 k-points, spin-polarised): 48 s on 16 vCPUs (Intel Xeon)."]}}